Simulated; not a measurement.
{"formula": "Ag2Au8Al", "space_group": "C2/m", "property": "orbital make-up of the electronic states", "method": {"name": "r²SCAN, with Löwdin's projections of the states", "program": "our DFT code", "known_error": "In our tests on 61 crystals, our DFT code and VASP agreed within 0.05 eV on a centre and 1 point on a share nine times in ten, but another choice of orbitals often changes a share by 10 to 60% of itself, and typically moves a centre by 0.1 eV, or by 0.3 for an early metal's d and 0.7 for a metal's p."}, "notes": ["Our DFT code projects the states on free atoms' orbitals, made orthogonal by Löwdin's method, and our own script averages over energy, so counts and shares are approximate.", "A shell's centre is the mean energy of the middle 80% of its filled states, over all its element's atoms, and its marks are the means around their 10% and 90% points. Its count includes its share of the bonds, so a formally empty shell has one too.", "Energies are from the Fermi level, and states are counted down to −12 eV, or −17 for Al 3p. A shell may have gaps between its marks, so its centre is a mean and needn't be a level. Weight in a distant band can pull a mark far out, and the centre too.", "Densities of states are of both spins, and are converged to about 5%, except beside narrow peaks and in dips. Those at the Fermi level are averaged over about 0.1 eV, so beside a steep edge they take in its tail.", "These states are calculated without spin–orbit coupling, which would split Au 5d."], "caution": "Some of these results are doubtful; see the notes after them.", "values": {"filled_shells": {"Ag 4d": {"electrons_per_atom": 9.9, "centre_eV": -4.58, "lower_mark_eV": -6.3, "upper_mark_eV": -3.0}, "Au 5d": {"electrons_per_atom": 9.7, "centre_eV": -4.58, "lower_mark_eV": -6.5, "upper_mark_eV": -2.6}, "Al 3p": {"electrons_per_atom": 2.4, "centre_eV": -4.7, "lower_mark_eV": -7.8, "upper_mark_eV": -0.7}}, "states_at_the_fermi_level_per_eV_per_atom": 0.27, "mean_states_per_eV_per_atom_in_ranges_from_the_fermi_level": {"−1.5 to 0 eV": 0.29, "−0.3 to 0 eV": 0.27, "0 to 0.3 eV": 0.26, "0 to 1.5 eV": 0.26}, "shares_at_the_fermi_level_percent": {"Au 5d": 22, "Al 3p": 13, "Ag 4d": 3, "the rest": 62}, "states_at_the_fermi_level_per_eV_per_atom_of_its_element": {"Ag 4d": 0.049, "Au 5d": 0.08, "Al 3p": 0.38}}, "structure": {"cell": {"a": 14.744, "b": 4.138, "c": 6.441, "beta": 105.59}, "sites": [["Ag", "4i", 0.2768, 0, 0.3683], ["Au", "4i", 0.0893, 0, 0.4331], ["Au", "4i", 0.1782, 0, 0.9082], ["Au", "4i", 0.3642, 0, 0.826], ["Au", "4i", 0.4558, 0, 0.2698], ["Al", "2a", 0, 0, 0]], "relaxed_in": "r²SCAN", "starting_structure": "a calculated one from the Alexandria database"}, "ground_state": {"method": "r²SCAN", "program": "our DFT code", "energy_above_hull_meV_per_atom": 22, "magnetic_order": "none"}, "notes_on_the_results": {"notes": ["Within 1.5 eV of the Fermi level the density of states, per eV and atom and averaged over about 0.1 eV, is highest (0.31) at −0.75 eV. Within 1.5 eV of the Fermi level it is lowest (0.24) at +1.00 eV.", "The rest of the states lies in shells that aren't named, such as most elements' outer s, or in no orbital, as between the atoms. At the Fermi level it is so large that the named shells are a poor description. Most metals' empty p shells aren't projected on, so their neighbours' counts and shares take in part of that weight."]}, "run_times": {"this_property": ["Our DFT code, r²SCAN single point with density of states (11 atoms, 486 k-points, 3,179-point k-mesh for the density of states): 2.0 min on 16 vCPUs (Intel Xeon)."]}}